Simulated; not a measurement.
{"formula": "Yb3PbO", "space_group": "Pm-3m", "property": "Bader charges", "method": {"name": "r²SCAN, with Bader's analysis of the density", "program": "our DFT code", "known_error": "In our tests on over 100 crystals, our DFT code's and VASP's mean charges of an element differed by 0.01 e in the median, and by about 0.3 e at most, in perchlorates, where our DFT code's match a calculation with all the electrons."}, "notes": ["A Bader charge is not an oxidation state: in a salt it's usually smaller, and in an alloy it also counts how the atoms share the space.", "Our own script averages the atoms' charges, and gives any maximum of the density on a bond between two like atoms of a non-metal or metalloid to those atoms.", "Electrons between the atoms, as in an electride, count as an atom's unless the density has a maximum there.", "The values leave out spin–orbit coupling.", "The remaining notes are on the crystal's structure and ground state.", "r²SCAN binds trivalent Yb too weakly, by about 0.6 eV for each Yb atom beyond its usual error, and divalent YbCl₂ by 0.4, in our tests against measurement."], "caution": "The crystal's structure or ground state is in some doubt; see the notes after the results.", "structure": {"cell": {"a": 4.789}, "sites": [["Yb", "3c", 0, 0.5, 0.5], ["Pb", "1a", 0, 0, 0], ["O", "1b", 0.5, 0.5, 0.5]], "relaxed_in": "r²SCAN", "starting_structure": "a measured one from the Crystallography Open Database"}, "values": {"mean_charges_e": {"Yb": 1.24, "Pb": -2.21, "O": -1.52}, "mean_basin_volumes_Å3": {"Yb": 17.7, "Pb": 43.7, "O": 13.1}}, "ground_state": {"method": "r²SCAN", "program": "our DFT code", "energy_above_hull_meV_per_atom": 0, "magnetic_order": "none"}, "notes_on_the_results": {"notes": ["The remaining notes are on the crystal's structure and ground state.", "r²SCAN puts ytterbium's filled 4f states too high, which often closes a gap. In that functional the crystal's electrons nearly fill whole bands, so the real one may well be a semiconductor.", "Spin–orbit coupling takes the ground state's density of states at the Fermi level from 0.29 to 7.77 per eV per atom. So large a change may come from a sharp peak, and is then unreliable."]}, "run_times": {"this_property": ["Our DFT code, r²SCAN single point with Bader charges (5 atoms, 864 k-points): 12 s on 4 vCPUs (AMD EPYC)."]}}